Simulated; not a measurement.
{"formula": "AcB3O6", "space_group": "Ibam", "property": "spin–orbit splittings at the band edges", "method": {"name": "r²SCAN with spin–orbit coupling", "program": "dft", "known_error": "In our tests on 11 semiconductors with no atom heavier than tellurium, r²SCAN's split-off energies were typically 5% under the measured ones (in Carrier and Wei, arXiv:cond-mat/0403409), while its gaps are usually too narrow, and its spin splittings have had only one test against measurement (Sakano et al., arXiv:1205.3005)."}, "notes": ["The bands, and so the gap, were made self-consistent with spin–orbit coupling, with no atom moved.", "The crystal has an inversion, which with time reversal keeps every level twofold, so no band's spins are split.", "Coordinates of k are in the reciprocal axes of the conventional cell.", "The remaining notes are on the crystal's structure and ground state.", "The gap in r²SCAN is typically 20 to 30% too narrow, by our tests."], "caution": "The crystal's structure or ground state is in some doubt; see the notes after the results.", "structure": {"cell": {"a": 6.632, "b": 8.509, "c": 8.146}, "sites": [["Ac", "4a", 0, 0, 0.25], ["B", "4b", 0.5, 0, 0.25], ["B", "8j", 0.0995, 0.3261, 0], ["O", "8j", 0.0411, 0.1758, 0], ["O", "16k", 0.1369, 0.4056, 0.1473]], "relaxed_in": "r²SCAN", "starting_structure": "a calculated one from the Alexandria database"}, "values": {"r²SCAN_gap_without_the_coupling_eV": 5.51, "r²SCAN_gap_with_the_coupling_eV": 5.51, "valence_top_at": "near k = (0, 0.52, 0)", "conduction_bottom_at": "Γ", "valence_spin_splitting_meV": 0, "valence_spin_splitting_coefficient_α_eV_Å": 0, "conduction_spin_splitting_meV": 0, "conduction_spin_splitting_coefficient_α_eV_Å": 0}, "ground_state": {"method": "r²SCAN", "program": "dft", "energy_above_hull_meV_per_atom": 30, "magnetic_order": "none"}, "notes_on_the_results": {"notes": ["Without the coupling, neither edge is a threefold level that lies clear of the other bands, so no split-off energy is given.", "The remaining notes are on the crystal's structure and ground state.", "The crystal lies 30 meV per atom above another structure of this formula, one built by analogy in space group P2_1/c."]}, "run_times": {"this_property": ["r²SCAN+SOC single point with band energies (20 atoms, 45 k-points, with a search for the band edges over many further k-points): 96 s on 16 vCPUs (AMD EPYC)."]}}